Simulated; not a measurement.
{"formula": "Zn3TeS2", "space_group": "Cc", "property": "point defect", "of": {"defect": "N on Te's site"}, "method": {"name": "r²SCAN supercell at one k-point, searched from several starting structures in PBEsol, corrected for its size, and set against HSE06's band edges", "program": "VASP 6.6.1, with our DFT code for the band edges and the permittivity, and pydefect 0.10.1 for the correction", "known_error": "Twenty-four acceptors' levels were 0.26 eV from measured ones on average, and mostly too deep; formation energies were 0.5 eV off for Schottky and Frenkel pairs, nearly all in halides, and a like calculation of neutral oxygen vacancies was 0.8 eV off."}, "notes": ["Charges from +1 to −1 were calculated, in a supercell of 48 atoms whose images lie 10.5 Å apart. There, at one mean-value k-point, away from Γ, VASP relaxed nine defect structures with PBEsol, and then, with r²SCAN, the best at each charge that the defect held. A relaxation stops, often at its first step in the second functional, once it is predicted to gain under 4 meV more in the first or 8 meV in the second, and that gain is counted. One that runs out of steps may have up to 50 meV left. The size correction (after Kumagai and Oba) uses a static permittivity of 9.6 to 9.7 by axis.", "N₂ is taken as no richer than at 1000 K and 1 bar, and all else is at 0 K.", "The remaining notes are on the crystal's structure and ground state.", "The gap in r²SCAN is typically 20 to 30% too narrow, by our tests."], "caution": "Some of these results are doubtful; see the notes after them.", "values": {"host_band_gap_eV": 2.58, "stable_charges": [0, -1], "transition_levels": [{"charges": "0/-1", "above_valence_band_eV": 0.07, "below_conduction_band_eV": 2.5, "kind": "shallow acceptor"}], "formation_energy_with_fermi_level_at_valence_band_top_eV": {"0": 2.9, "-1": 2.98}, "formation_energy_with_fermi_level_in_mid_gap_eV": 1.69, "growth_for_these_energies": {"favours_the_defect": "most", "chemical_potentials_from_elements_at_0_K_eV": {"N": -1.03, "Te": -1.14}, "in_equilibrium_with": ["the phases into which the crystal would decompose, in its place", "N₂ gas at 1000 K and 1 bar", "elemental Zn", "solid ZnTe from the Materials Project"]}}, "structure": {"cell": {"a": 6.892, "b": 11.947, "c": 6.883, "beta": 109.35}, "sites": [["Zn", "4a", 0, 0.0813, 0], ["Zn", "4a", 0.0364, 0.2355, 0.5024], ["Zn", "4a", 0.0448, 0.3992, 0.0326], ["Te", "4a", 0.4021, 0.0859, 0.1348], ["S", "4a", 0.4005, 0.2568, 0.6369], ["S", "4a", 0.4021, 0.4171, 0.1359]], "relaxed_in": "r²SCAN", "starting_structure": "a calculated one from the Alexandria database"}, "ground_state": {"method": "r²SCAN", "program": "our DFT code", "energy_above_hull_meV_per_atom": 42, "magnetic_order": "none"}, "notes_on_the_results": {"notes": ["Aligned by the mean electrostatic potential, HSE06's valence-band top lies 0.33 eV below r²SCAN's, and its conduction-band bottom 0.19 eV above r²SCAN's, whose gap is 2.05 eV with the supercell's settings. These values leave out spin–orbit coupling, which narrows the ground state's gap by 0.10 eV. Unless it is said below, a deep level stays put while those edges move, so its depth changes by that edge's shift.", "The level (0/−1) is shallow: no deeper state of its hole was found by a search that began in PBEsol, and a hydrogen-like model with a calculated band mass of 0.5 free-electron masses binds it by roughly 0.073 eV.", "At a charge of −1, it has 4 Zn at 2.00 Å, where Te had 4 Zn at 2.59 to 2.63 Å.", "These energies put the crystal 42 meV per atom above its competing phases of other formulas, so it is taken as level with them, which narrows the chemical potentials' range or fixes them.", "With the Fermi level at the valence-band top, the formation energy is 4.34 eV at a charge of +1. By these runs that charge is never stable, and in a larger cell the defect may not keep it.", "Only the nearest neighbours are listed, so longer bonds may be left out. HSE06 often makes so wide a gap too narrow, by a few tenths of an eV or, in the widest, by over 2 eV, so levels may lie further from one edge or both than is given, and one just inside the true gap may be missed. The edges' error also passes into the formation energies of charged states, and of those with a shallow or localised carrier."]}, "run_times": {"this_property": ["Our DFT code, r²SCAN single point (12 atoms, 36 k-points): 11 s on 4 vCPUs (Intel Xeon 6975P-C).", "Our DFT code, HSE06 single point (12 atoms, 36 k-points): 83 s on 16 vCPUs (Intel Xeon).", "Our DFT code, r²SCAN single point with band energies (12 atoms, 80 k-points, bands at 4 k-points): 13 s on 4 vCPUs (Intel Xeon 6975P-C).", "Our DFT code, r²SCAN DFPT Γ-point phonons, permittivity and Born charges with their ground state (12 atoms, 4×4×4 k-mesh, further k-points of its own for the field's response): 1.8 min on 16 vCPUs (AMD EPYC).", "pydefect, finite-size charge corrections, 8 runs: 2 s each on 4 vCPUs (AMD EPYC), summing to 16 s.", "Its runs, timed or not, include those on the perfect crystal, and any on an element, but not those behind its hull of competing phases."]}}